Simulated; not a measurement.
{"material": "amorphous B₅₆Al₁₈Mg₁₈Si₈ oxide", "family": "silicate glasses and oxynitrides", "design": {"base": "B", "second": "Al", "second_percent": 18, "third": "Si", "third_percent": 8, "fourth": "Mg", "fourth_percent": 18, "nitrogen": 0}, "nominal_atomic_percent": {"Al": 7.35, "B": 22.86, "Mg": 7.35, "O": 59.18, "Si": 3.27}, "method": "One cell of this glass, which learned potentials quenched from the melt and DFT then relaxed. One cell's values scatter about the glass's. Springs kept the hot anions from pairing. So fast a quench leaves more disorder than a real glass has, and the composition may really crystallise or unmix. VASP then calculated the cells in r²SCAN+rVV10 at one k-point, without spin. A learned potential proposes how the ions follow a strain or a field, and directions in which it slides are pinned. That can leave one cell's modulus a fifth too high. The moduli are Voigt's averages, an upper bound. Neighbours are counted within 1.32 times the cation's usual distance to its three nearest anions, and their means are over the cations. The mean bond length averages each kind of bond's median. The formation energy is from the elements' crystals and molecules, with no correction. The electrons' responses are plain r²SCAN's. The spectrum is of independent electrons on a finer mesh, with the empty bands raised by HSE06's shift. Tauc's line is fitted where α is 30,000 to 200,000 per cm, and no gap is given where it ends well below the cells' lowest transitions. The index is at 633 nm, from ε∞ in a finite field, with that spectrum's dispersion.", "check_against_measurements": {"summary": "Against measurements on dense films and bulk glasses of oxides and oxynitrides, this method's mean error, and its root-mean-square error in a change, were: density 1% low and 5% (45 cases); Young's modulus 18% low and 21% (29 cases); index 1% high and 3% (34 cases); dielectric constant κ 3% low and 37% (76 cases); Tauc gap 13% low and 23% (31 cases, and 1 with no value). Over amorphous materials of all sorts, they were 1% high and 2% for 50 bond lengths, and 1% high and 13% for 53 coordination numbers. No formation energy or thermal conductivity was compared.", "properties": {"density": {"bar": "met", "least_change_taken_as_resolved": "12%"}, "Young's modulus": {"bar": "missed, with an error in a change of 21% (23% among films), against a bar of 11% and 64% for predicting no change", "least_change_taken_as_resolved": "26%"}, "refractive index": {"bar": "missed, with an error in a change of 4.1% among films, against a bar of 3.5% and 19% for predicting no change", "least_change_taken_as_resolved": "7%"}, "dielectric constant κ": {"bar": "missed, with an error in a change of 37% (45% among films), against a bar of 15% and 90% for predicting no change", "least_change_taken_as_resolved": "57%"}, "Tauc gap": {"bar": "missed, with an error in a change of 23%, against a bar of 9% and 39% for predicting no change", "least_change_taken_as_resolved": "26%"}, "mean bond length": {"bar": "missed, with an error in a change of 2.7% among films, against a bar of 2% and 22% for predicting no change", "least_change_taken_as_resolved": "4%"}, "mean coordination number": {"bar": "missed, with an error in a change of 13% (15% among films), against a bar of 10% and 69% for predicting no change", "least_change_taken_as_resolved": "17%"}}}, "atoms_in_the_cell": {"Al": 8, "B": 22, "Mg": 7, "O": 58, "Si": 3}, "density_g_per_cm3": 2.547, "youngs_modulus_gpa": 79.121, "mean_coordination": 3.925, "mean_bond_length_angstrom": 1.665, "formation_energy_ev_per_atom": -2.794, "static_dielectric_constant": 6.842, "refractive_index": 1.577, "tauc_gap_ev": 6.844, "bulk_modulus_gpa": 52.618, "shear_modulus_gpa": 31.664, "electronic_dielectric_constant": 2.458, "hse06_gap_between_levels_at_gamma_ev": 6.027, "failures": [], "structure_from_the_learned_potential": {"cubic_cell_side_angstrom": 10.24, "positions_angstrom": {"Al": [[1.533, 4.158, 7.733], [7.554, 2.646, 6.364], [6.341, 5.453, 5.252], [5.474, 8.962, 1.273], [6.586, 8.265, 5.821], [6.07, 3.223, 0.223], [8.486, 7.726, 10.109], [9.19, 4.306, 4.479]], "B": [[10.026, 1.615, 0.258], [1.49, 8.19, 4.942], [6.711, 6.8, 7.811], [0.282, 6.333, 1.205], [3.736, 0.651, 2.437], [1.008, 8.292, 10.215], [2.418, 0.114, 5.835], [9.102, 1.575, 4.388], [4.817, 0.238, 6.626], [5.961, 9.196, 8.644], [1.454, 1.324, 1.986], [5.132, 2.834, 5.873], [1.451, 5.68, 4.642], [5.432, 6.985, 3.067], [3.481, 4.692, 5.672], [5.103, 4.612, 2.233], [3.246, 2.964, 9.608], [3.005, 7.62, 9.006], [7.238, 5.249, 9.073], [0.84, 2.048, 5.752], [7.579, 8.778, 2.295], [9.095, 4.528, 7.488]], "Mg": [[7.705, 4.986, 2.052], [3.218, 3.136, 3.505], [6.047, 0.612, 4.215], [3.723, 0.02, 9.585], [3.794, 7.532, 5.912], [4.08, 5.229, 8.638], [3.025, 6.353, 1.45]], "O": [[2.064, 6.949, 4.766], [3.407, 0.578, 6.58], [5.199, 0.046, 7.991], [2.346, 4.648, 4.661], [8.826, 3.933, 6.24], [3.762, 4.663, 2.286], [8.027, 4.346, 8.31], [6.609, 9.657, 2.675], [2.965, 4.902, 6.978], [4.521, 5.654, 5.368], [2.317, 3.932, 9.263], [0.045, 5.058, 7.797], [5.845, 5.774, 2.489], [7.602, 4.968, 4.123], [0.193, 8.439, 4.857], [5.53, 1.533, 6.025], [6.158, 3.735, 6.076], [2.195, 8.707, 9.602], [7.229, 8.15, 1.112], [3.938, 3.266, 5.431], [10.017, 8.505, 9.777], [5.173, 8.824, 9.785], [7.351, 9.571, 9.058], [1.012, 5.186, 1.543], [2.485, 9.051, 5.32], [6.134, 8.111, 7.642], [8.717, 8.41, 2.919], [1.183, 2.757, 6.781], [5.217, 9.443, 5.65], [3.328, 6.58, 9.823], [5.859, 3.513, 1.975], [9.29, 0.962, 9.614], [9.207, 6.363, 0.982], [2.942, 1.713, 9.882], [4.559, 3.509, 9.612], [7.799, 6.697, 8.862], [1.297, 0.792, 5.473], [7.871, 1.481, 7.54], [10.116, 2.485, 4.764], [4.302, 0.028, 1.387], [7.823, 1.882, 4.708], [5.972, 5.674, 8.335], [7.122, 6.577, 6.407], [1.52, 2.705, 2.336], [6.0, 7.301, 4.265], [0.153, 5.562, 4.504], [7.938, 9.223, 5.334], [3.29, 7.682, 7.722], [6.815, 1.751, 10.025], [7.01, 4.747, 0.126], [2.343, 0.503, 2.552], [9.477, 0.439, 3.78], [0.483, 0.857, 1.178], [4.566, 7.705, 2.292], [1.188, 7.397, 1.087], [9.305, 3.834, 2.669], [10.083, 2.994, 0.335], [4.364, 1.409, 3.36]], "Si": [[9.13, 9.176, 4.289], [7.775, 0.925, 9.031], [0.337, 3.698, 1.702]]}}, "structure_relaxed_by_dft": {"cubic_cell_side_angstrom": 10.217, "positions_angstrom": {"Al": [[1.518, 4.16, 7.723], [7.528, 2.641, 6.339], [6.324, 5.451, 5.224], [5.459, 8.938, 1.277], [6.585, 8.243, 5.807], [6.066, 3.186, 0.238], [8.444, 7.76, 10.056], [9.166, 4.3, 4.463]], "B": [[10.022, 1.604, 0.227], [1.505, 8.185, 4.925], [6.693, 6.77, 7.797], [0.268, 6.335, 1.21], [3.723, 0.637, 2.44], [1.009, 8.297, 10.207], [2.432, 0.131, 5.818], [9.083, 1.584, 4.359], [4.823, 0.245, 6.618], [5.95, 9.162, 8.627], [1.444, 1.294, 1.977], [5.116, 2.837, 5.856], [1.442, 5.677, 4.614], [5.415, 6.965, 3.066], [3.465, 4.685, 5.654], [5.085, 4.594, 2.221], [3.233, 2.943, 9.608], [3.007, 7.601, 8.994], [7.212, 5.226, 9.064], [0.836, 2.058, 5.744], [7.565, 8.755, 2.301], [9.065, 4.52, 7.474]], "Mg": [[7.699, 5.008, 2.041], [3.193, 3.129, 3.49], [6.036, 0.62, 4.204], [3.71, 0.014, 9.567], [3.792, 7.526, 5.899], [4.059, 5.192, 8.632], [2.986, 6.334, 1.46]], "O": [[2.073, 6.939, 4.735], [3.412, 0.59, 6.584], [5.213, 0.057, 7.986], [2.327, 4.634, 4.642], [8.801, 3.931, 6.22], [3.74, 4.654, 2.274], [7.993, 4.317, 8.293], [6.597, 9.639, 2.684], [2.953, 4.89, 6.961], [4.505, 5.648, 5.342], [2.321, 3.924, 9.245], [0.034, 5.062, 7.792], [5.827, 5.76, 2.477], [7.582, 4.962, 4.101], [0.21, 8.438, 4.863], [5.532, 1.54, 6.017], [6.14, 3.745, 6.058], [2.206, 8.702, 9.602], [7.205, 8.13, 1.117], [3.922, 3.26, 5.406], [9.998, 8.501, 9.752], [5.161, 8.793, 9.765], [7.367, 9.517, 9.053], [1.005, 5.182, 1.544], [2.508, 9.046, 5.299], [6.12, 8.09, 7.623], [8.703, 8.379, 2.926], [1.153, 2.756, 6.791], [5.218, 9.426, 5.639], [3.313, 6.554, 9.81], [5.832, 3.481, 1.981], [9.314, 0.967, 9.522], [9.173, 6.366, 0.97], [2.912, 1.698, 9.909], [4.56, 3.466, 9.593], [7.775, 6.672, 8.847], [1.315, 0.812, 5.446], [7.84, 1.454, 7.496], [10.094, 2.5, 4.745], [4.309, 0.041, 1.38], [7.799, 1.895, 4.676], [5.94, 5.652, 8.324], [7.107, 6.55, 6.392], [1.52, 2.682, 2.324], [5.994, 7.28, 4.262], [0.143, 5.564, 4.472], [7.938, 9.208, 5.34], [3.287, 7.678, 7.708], [6.841, 1.727, 10.013], [6.987, 4.723, 0.141], [2.328, 0.461, 2.539], [9.461, 0.442, 3.763], [0.47, 0.834, 1.163], [4.542, 7.693, 2.3], [1.181, 7.403, 1.111], [9.281, 3.818, 2.657], [10.078, 2.985, 0.317], [4.332, 1.397, 3.38]], "Si": [[9.124, 9.159, 4.289], [7.784, 0.908, 8.993], [0.341, 3.685, 1.693]]}}, "run_times": ["melt and quench on the learned potential PET-MAD-S 1.6, 6 runs (98 to 101 atoms): 3,322 to 4,966 s each on 4 vCPUs (AMD EPYC, Intel Xeon).", "r²SCAN+rVV10 relaxation in VASP, 6 runs (98 to 101 atoms): 167 to 423 s each on 16 vCPUs (AMD EPYC, Intel Xeon).", "r²SCAN response to a field in VASP, 4 runs (98 to 101 atoms): 586 to 1,064 s each on 16 vCPUs (AMD EPYC, Intel Xeon).", "r²SCAN+rVV10 force constants in VASP, 4 runs (98 to 101 atoms): 297 to 602 s each on 16 vCPUs (AMD EPYC, Intel Xeon).", "r²SCAN+rVV10 elastic constants in VASP, 6 runs (98 to 101 atoms): 520 to 1,074 s each on 16 vCPUs (AMD EPYC, Intel Xeon).", "HSE06 levels in VASP, 4 runs (98 to 101 atoms): 86 to 131 s each on 16 vCPUs (AMD EPYC).", "r²SCAN optical spectrum in VASP, 4 runs (98 to 101 atoms): 293 to 522 s each on 16 vCPUs (AMD EPYC, Intel Xeon).", "r²SCAN response to a field in VASP (again, by damped steps, as the Born charges had missed their sum rule) (98 atoms): 978 s on 16 vCPUs (Intel Xeon)."]}